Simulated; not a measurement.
{"formula": "Ca4MnF10", "space_group": "R-3m", "property": "phonon spectrum", "method": {"name": "harmonic phonons by finite displacements in r²SCAN+U", "program": "The DFT code for the forces and phonopy 4.13 for the interpolation, with our own scripts for the force constants and sums", "known_error": "In our tests of r²SCAN on magnetic insulators, mostly with a U, the highest optical frequency at Γ, without any longitudinal shift, was typically 1% from the measured one and at worst 35% (17 crystals), and the entropy, which lacks the spins' part, up to 22% too low (4)."}, "notes": ["The force constants are from frozen waves at 6 distinct wavevectors, on a superlattice that is at least 7 Å across.", "Its magnetic state has less symmetry than its space group, as has any distortion that comes with it, which can split modes, and where it makes two kinds of one named point, the softer is listed.", "The LO–TO splitting is from Born charges and ε∞ found by perturbation theory with PBEsol+U, on the crystal as relaxed in PBEsol+U, with a U of 3.9 eV on Mn, so the longitudinal modes and the highest frequency are less sure than the rest.", "The optical frequencies at Γ are without the shift of the longitudinal modes.", "On a superlattice under 10 Å across the displacements may be off by 5% or more, since it has few of the long waves on which they rest.", "The sums over the modes are given whether or not the crystal survives to each temperature, and leave out anharmonicity, thermal expansion and the spins' part.", "An instability between the calculated wavevectors could be missed, as could a weak one to a uniform strain.", "The Debye temperature is that of a Debye spectrum with the same mean frequency, and can lie far from the usual one, which rests on the sound waves.", "The dispersion's lines are in the reciprocal axes of the conventional cell, and run from Γ up to the wave that doubles the primitive cell. A point with * is interpolated, which is least sure for the lowest branches, and can make a real mode imaginary. At ζ = 0 the longitudinal modes have their shift for that direction. On a superlattice under 10 Å across, a low mode with * can be off by half or more, as one was in our test of HfVGe. The moments make some equivalent directions unlike. Each line is only one of those, and its indices don't say which.", "Wavevectors q are in the reciprocal axes of the conventional cell.", "The remaining notes are on the crystal's structure and ground state.", "In our tests on five chlorides and bromides, the gap in r²SCAN with a U was up to 1.5 eV too narrow. We have tested no fluoride, whose gap may be several eV too narrow.", "r²SCAN+U can choose the wrong magnetic order, or give one to a crystal that really has none."], "structure": {"cell": {"a": 3.817, "c": 46.475}, "sites": [["Ca", "6c", 0, 0, 0.2007], ["Ca", "6c", 0, 0, 0.3978], ["Mn", "3a", 0, 0, 0], ["F", "6c", 0, 0, 0.0472], ["F", "6c", 0, 0, 0.1498], ["F", "6c", 0, 0, 0.2517], ["F", "6c", 0, 0, 0.3479], ["F", "6c", 0, 0, 0.4488]], "relaxed_in": "r²SCAN+U (U = 1.7 eV on Mn)", "starting_structure": "a calculated one from the Alexandria database"}, "values": {"has_imaginary_modes": false, "highest_frequency_cm-1": 469, "optical_frequencies_at_gamma_cm-1": [75, 76, 83, 83, 115, 116, 131, 138, 138, 138, 181, 182, 239, 241, 264, 267, 268, 273, 273, 276, 276, 280, 280, 299, 299, 303, 303, 316, 318, 319, 320, 323, 323, 324, 324, 330, 331, 331, 372, 394, 447, 456], "highest_longitudinal_frequency_at_gamma_cm-1": 468, "frequencies_at_zone_boundary_cm-1": {"q = (0, 0, 3/2)": [41, 41, 43, 43, 66, 71, 99, 100, 115, 115, 134, 135, 181, 182, 193, 196, 260, 267, 268, 273, 273, 275, 275, 282, 282, 295, 295, 309, 309, 314, 314, 314, 317, 326, 326, 327, 328, 330, 330, 344, 344, 413, 431, 468, 469], "q = (0, 1/2, 1)": [71, 101, 102, 150, 151, 155, 157, 158, 162, 176, 176, 186, 187, 188, 192, 215, 223, 225, 231, 231, 248, 249, 263, 264, 265, 282, 295, 296, 300, 305, 308, 321, 335, 336, 336, 336, 340, 340, 346, 352, 361, 367, 398, 400, 407], "q = (1/2, 0, 1/2)": [72, 101, 102, 140, 149, 152, 160, 163, 165, 170, 180, 186, 194, 196, 202, 209, 212, 218, 226, 239, 241, 244, 255, 277, 282, 285, 288, 294, 298, 308, 315, 323, 324, 334, 334, 341, 342, 343, 344, 346, 353, 385, 389, 401, 408]}, "dispersion_cm-1": {"(ζ, 0, 0)": {"ζ = 0": [0, 0, 0, 75, 77, 83, 83, 116, 122, 131, 138, 138, 138, 182, 202, 239, 241, 264, 267, 268, 273, 276, 276, 280, 280, 299, 299, 301, 303, 316, 318, 319, 320, 323, 323, 324, 324, 330, 331, 331, 372, 394, 447, 456, 465], "ζ = 3/4*": [72, 80, 101, 103, 118, 122, 130, 140, 165, 167, 171, 173, 181, 196, 212, 218, 236, 236, 243, 247, 252, 254, 258, 261, 264, 276, 281, 282, 287, 301, 307, 318, 328, 328, 334, 335, 338, 341, 342, 349, 380, 393, 419, 430, 446], "ζ = 3/2": [71, 101, 102, 150, 151, 155, 157, 158, 162, 176, 176, 186, 187, 188, 192, 215, 223, 225, 231, 231, 248, 249, 263, 264, 265, 282, 295, 296, 300, 305, 308, 321, 335, 336, 336, 336, 340, 340, 346, 352, 361, 367, 398, 400, 407]}, "(ζ, ζ, 0)": {"ζ = 0": [0, 0, 0, 75, 77, 83, 83, 116, 122, 131, 138, 138, 138, 181, 202, 239, 241, 264, 267, 268, 273, 276, 276, 280, 280, 299, 299, 301, 303, 316, 318, 319, 320, 323, 323, 324, 324, 330, 331, 331, 372, 394, 447, 456, 465], "ζ = 1/3*": [52, 136, 136, 152, 154, 167, 171, 176, 181, 182, 186, 193, 203, 204, 211, 212, 221, 234, 242, 248, 250, 256, 266, 268, 274, 278, 279, 279, 280, 280, 297, 298, 314, 315, 325, 344, 351, 353, 359, 361, 373, 373, 376, 377, 389], "ζ = 1/2": [71, 101, 102, 150, 151, 155, 157, 158, 162, 176, 176, 186, 187, 188, 192, 215, 223, 225, 231, 231, 248, 249, 263, 264, 265, 282, 295, 296, 300, 305, 308, 321, 335, 336, 336, 336, 340, 340, 346, 352, 361, 367, 398, 400, 407]}, "(0, 0, ζ)": {"ζ = 0": [0, 0, 0, 75, 76, 83, 83, 115, 116, 131, 138, 138, 138, 181, 182, 239, 245, 267, 268, 273, 273, 276, 276, 280, 280, 299, 299, 303, 303, 316, 318, 319, 320, 323, 323, 324, 324, 330, 331, 331, 372, 394, 447, 456, 468], "ζ = 3/4*": [21, 21, 34, 61, 61, 93, 94, 102, 115, 116, 136, 136, 166, 181, 182, 221, 256, 267, 268, 273, 273, 276, 276, 281, 281, 297, 297, 306, 306, 314, 317, 317, 318, 325, 325, 325, 328, 331, 331, 332, 360, 404, 438, 463, 469], "ζ = 3/2": [41, 41, 43, 43, 66, 71, 99, 100, 115, 115, 134, 135, 181, 182, 193, 196, 260, 267, 268, 273, 273, 275, 275, 282, 282, 295, 295, 309, 309, 314, 314, 314, 317, 326, 326, 327, 328, 330, 330, 344, 344, 413, 431, 468, 469]}}, "density_of_states": {"bin_width_cm-1": 25, "percent_of_modes": [0, 0, 2, 2, 4, 6, 8, 7, 7, 9, 10, 10, 8, 12, 5, 5, 3, 1, 0]}, "mean_frequency_cm-1": 255, "mean_frequency_by_element_cm-1": {"Ca": 234, "Mn": 165, "F": 272}, "debye_temperature_of_the_mean_frequency_K": 489, "widest_gap_cm-1": 0, "zero_point_energy_meV_per_atom": 47.4, "vibrational_free_energy_meV_per_atom": {"50 K": 47, "100 K": 46, "200 K": 35, "298 K": 15, "600 K": -86, "1000 K": -279}, "vibrational_entropy_J_per_K_mol_atoms": {"50 K": 1.1, "100 K": 5.2, "200 K": 15.3, "298 K": 23.5, "600 K": 39.7, "1000 K": 52.1}, "isochoric_heat_capacity_J_per_K_mol_atoms": {"50 K": 2.8, "100 K": 10.0, "200 K": 18.7, "298 K": 21.8, "600 K": 24.1, "1000 K": 24.6}, "isochoric_specific_heat_at_298_K_J_per_g_K": 0.806, "mean_on_site_force_constant_N_per_m": {"Ca": 145, "Mn": 108, "F": 91}, "rms_displacement_along_one_axis_at_298_K_Å": {"Ca": 0.079, "Mn": 0.097, "F": 0.102}, "rms_displacement_along_one_axis_at_0_K_Å": {"Ca": 0.046, "Mn": 0.048, "F": 0.062}, "rms_displacement_by_axis_at_298_K_Å": {"Ca": {"c": 0.08, "perpendicular to c": 0.078}, "Mn": {"c": 0.083, "perpendicular to c": 0.104}, "F": {"c": 0.098, "perpendicular to c": 0.104}}}, "ground_state": {"method": "r²SCAN+U", "program": "dft", "energy_above_hull_meV_per_atom": 11, "magnetic_order": "antiferromagnetic"}, "notes_on_the_results": {"notes": ["The zone's boundary is listed only where a wave doubles the cell. The softest mode there has 41% of its kinetic energy on F, 31% on Mn and 27% on Ca, and moves the atoms mostly perpendicular to c. Mn moves furthest.", "The spectrum has no gap wider than 6 cm⁻¹.", "The forces are those of its calculated antiferromagnetic order at 0 K."]}, "run_times": {"this_property": ["r²SCAN+U single point, 129 runs (spin-polarised): from 13 s to 73 s (both of those: 30 atoms, 36 k-points) on 16 vCPUs, summing to 81 min.", "PBEsol+U single point (30 atoms, 36 k-points, spin-polarised): 19 s on 4 vCPUs (AMD EPYC).", "PBEsol+U single point (30 atoms, 100 k-points, spin-polarised): 14 s on 16 vCPUs (AMD EPYC).", "PBEsol+U relaxation (30 atoms, 36 k-points, spin-polarised, 5 steps): 14 s on 16 vCPUs (AMD EPYC).", "PBEsol+U single point with band energies, 2 runs (30 atoms, 100 k-points, spin-polarised): 26 s (bands at 37 k-points) and 33 s (bands at 71 k-points) on 16 vCPUs (AMD EPYC).", "PBEsol+U DFPT permittivity and Born charges with their ground state (30 atoms, 36 k-points, further k-points of its own for the field's response, spin-polarised): 45 s on 16 vCPUs (AMD EPYC).", "phonopy, phonon spectrum and thermal properties from given force constants (15 atoms): 7 s on 4 vCPUs (AMD EPYC).", "phonopy, phonon density of states from given force constants (15 atoms): 4 s on 4 vCPUs (AMD EPYC).", "phonopy, phonon dispersion from given force constants (15 atoms): 2 s on 4 vCPUs (AMD EPYC).", "Together these used 22 vCPU-hours."]}}